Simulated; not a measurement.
{"formula": "Bi2MgSe4", "space_group": "R-3m", "property": "quasiparticle band gap", "method": {"name": "G₀W₀ from r²SCAN, without phonons or spin–orbit coupling, but for the values that name the coupling", "program": "dft", "known_error": "In our tests on nine simple compounds of Tl, Pb or Bi, G₀W₀ from r²SCAN was 0.3 eV too wide on average with spin–orbit coupling."}, "notes": ["For the gap with spin–orbit coupling, each band edge is moved as the coupling moves it in r²SCAN.", "The DFT code gives the quasiparticle levels, and our own scripts extrapolate them in plane waves and k-points and interpolate them onto a denser mesh of k-points.", "The remaining notes are on the crystal's structure and ground state.", "The ground state's two gaps alone don't show whether spin–orbit coupling has inverted the bands."], "structure": {"cell": {"a": 4.072, "c": 39.001}, "sites": [["Mg", "3a", 0, 0, 0], ["Bi", "6c", 0, 0, 0.4226], ["Se", "6c", 0, 0, 0.1296], ["Se", "6c", 0, 0, 0.2958]], "relaxed_in": "r²SCAN+rVV10", "starting_structure": "a guess, made by putting other elements into a known structure and scaling its cell"}, "values": {"band_gap_eV": 1.37, "gap_type": "direct", "valence_top_at": "Γ", "conduction_bottom_at": "Γ", "least_direct_gap_eV": 1.37, "numerical_error_eV": 0.06, "quasiparticle_weight_at_valence_top": 0.77, "quasiparticle_weight_at_conduction_bottom": 0.79, "gap_between_the_same_states_in_r²SCAN_eV": 1.04, "gap_between_the_same_states_with_bare_exchange_eV": 5.3, "band_gap_with_spin_orbit_eV": 0.71, "least_direct_gap_with_spin_orbit_eV": 0.71}, "ground_state": {"method": "r²SCAN+rVV10", "program": "dft", "energy_above_hull_meV_per_atom": 12, "band_gap_eV": 1.02, "band_gap_with_spin_orbit_eV": 0.37, "magnetic_order": "none"}, "notes_on_the_results": {"notes": ["G₀W₀ starts from r²SCAN without rVV10, whose gap on this structure is 1.04 eV.", "On 64 k-points, with the screening and the empty bands cut off at 100 eV, G₀W₀'s gap is an unconverged 1.22 eV. Extrapolating the mesh, from 25 and 64 points, changes that by +0.01 eV. Extrapolating the basis, by runs with harder PAW files and cutoffs of up to 260 eV on a coarser mesh, and by a remainder that is fitted to higher cutoffs in small cells, changes it by +0.14 eV. The numerical error is about ±0.06 eV, mostly from the basis.", "With the coupling, r²SCAN's least direct gap is 0.38 eV. Its bands are taken not to be inverted, since the states on the gap's two sides don't exchange their weights on the elements."]}, "run_times": {"this_property": ["G₀W₀@r²SCAN quasiparticle energies with their ground state, 5 runs (7 atoms): from 8 s (4 k-points, 476 bands, 100 eV screening cutoff) to 79 s (4 k-points, 1,837 bands, 260 eV screening cutoff) on 4 vCPUs (Intel Xeon), summing to 2.5 min.", "G₀W₀@r²SCAN quasiparticle energies with their ground state (7 atoms, 64 k-points, 476 bands, 100 eV screening cutoff): 10 s on 16 vCPUs (Intel Xeon).", "r²SCAN+rVV10 single point with band energies (7 atoms, 64 k-points, bands at 12 k-points): 10 s on 4 vCPUs (Intel Xeon).", "r²SCAN single point, 2 runs (7 atoms): 7 s (64 k-points) and 13 s (256 k-points) on 4 vCPUs (AMD EPYC).", "r²SCAN single point with band energies, 2 runs (7 atoms, 64 k-points): 6 s (bands at 3 k-points) and 12 s (bands at 48 k-points) on 4 vCPUs (AMD EPYC).", "r²SCAN+SOC single point with band energies (7 atoms, 64 k-points, with a search for the band edges over many further k-points): 4 s on 16 vCPUs (AMD EPYC).", "r²SCAN+SOC single point with band energies (7 atoms, 64 k-points, bands at 7 k-points): 21 s on 4 vCPUs (Intel Xeon).", "r²SCAN single point with band energies (7 atoms, 64 k-points, bands at 7 k-points): 9 s on 4 vCPUs (Intel Xeon).", "Together these used 19 vCPU-minutes."]}}